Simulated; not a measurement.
{"formula": "BaY3Ir", "space_group": "P2_1/m", "property": "magnetic ground state among collinear orders", "method": {"name": "r²SCAN", "program": "dft", "known_error": "On metals with no moment on V to Ni or in an f shell in our tests, it told rightly whether a magnet has a net moment or is an antiferromagnet in 4 of 7, gave moments to 7 of 18 that have no magnetic order, and made weak magnets' moments several times too large. Its competing phases and elements may have used any of our builds. Put on one zero, their energies agreed within 0.13 meV per atom in nine of ten, but about one magnetic run in fifty ended in another state."}, "notes": ["The moments are spins alone, and a site's is that within a sphere whose radius is about 0.4 of its atom's shortest bond.", "A label such as Y3 counts that element's sites, in the structure's order.", "The values leave out spin–orbit coupling."], "caution": "Some of these results are doubtful; see the notes after them.", "structure": {"cell": {"a": 9.284, "b": 3.782, "c": 9.726, "beta": 104.53}, "sites": [["Ba", "2e", 0.202, 0.25, 0.0245], ["Y", "2e", 0.5925, 0.25, 0.223], ["Y", "2e", 0.6637, 0.25, 0.5886], ["Y", "2e", 0.9762, 0.25, 0.3486], ["Ir", "2e", 0.2341, 0.25, 0.5857]], "relaxed_in": "r²SCAN", "starting_structure": "a calculated one from the Alexandria database"}, "values": {"magnetic_order": "antiferromagnetic", "kind_of_order_is_decided_in_this_method": true, "net_moment_μB_per_formula_unit": 0.0, "site_moments_μB": {"Ba": [0.09, -0.09], "Y3": [0.04, -0.04]}, "list_of_orders": [{"order": "the ground state's order", "energy_meV_per_magnetic_atom": -21}, {"order": "no moments", "energy_meV_per_magnetic_atom": 0}]}, "ground_state": {"method": "r²SCAN", "program": "dft", "energy_above_hull_meV_per_atom": 94}, "notes_on_the_results": {"notes": ["By their coarse meshes of k-points, the list's energies can be several meV off.", "Spins are parallel out to 4.12 Å, and opposed in all of the Ba–Ba pairs at 5.98 Å and in none at 6.75 Å. The spins form (1 0 −1) layers 2.7 to 4.8 Å apart, two up and two down. Only some starts reach its moments, and DFT often gives such a metal moments that the real one lacks, so this one's may not be real.", "This is the lowest state found from eight collinear starts. The list's distances and energies, per Ba, are from rougher runs with fewer k-points, on the structure relaxed from parallel spins. With the two compared states relaxed and with the full k-points, this state lies 29 meV per Ba below the state without moments. The list leaves out further states, from −13.2 up."]}}